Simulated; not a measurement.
{"fragment": "C6H6", "formula": "C6H6", "covered_by": "O*, 12 in the cell, or 10.7 a nm²", "abbreviations": {"C6H6": "benzene, C6H6"}, "face": "Mo(110)", "about": "Part of a network of reactions for the thermal atomic layer deposition of Mo on itself. The slab was cut from the crystal at rev-vdW-DF2's lattice (a = 3.149 Å), and is 6.7 Å thick, with its lowest 50% of atoms held. In rev-vdW-DF2's tests of this slab with Cl, CO and an adatom, a finer k-mesh than the energies' moved an energy of adsorption by up to 0.03 eV (1.5%), a wider cell (where the site was the same) by 0.02 eV (0.8%), and more held layers by 0.02 eV (0.9%), where the percentages are of those energies' mean size. ", "method": "Plane-wave PAW DFT in our DFT code. rev-vdW-DF2 made the structures and vibrations, from starts that learned potentials proposed, and r²SCAN+rVV10, optB88-vdW and RPBE are single points on those structures. optB88-vdW is close kin to rev-vdW-DF2, so their agreement shows little. RPBE has no dispersion, so it binds large fragments too weakly, to the slab and to each other. A star marks what is adsorbed. Energies are electronic, with no zero-point energy unless they say so. PET-MAD ran with D3 dispersion. The slab is Mo64, with its lowest 32 atoms held, in a cell of 1.12 nm² by 22.5 Å, with a dipole correction. Its k-mesh is 2×2 shifted for structures and 3×3 for energies, which are extrapolated from a Gaussian smearing of 0.2 eV. Each energy had a search for lower electronic states. rev-vdW-DF2's also tested for a magnet, and the other methods have spin only where it found one. In a bond or a structure the slab's atoms are marked (s) and the layer's (l), and z is from the slab's highest atom under the layer alone. Atoms count as bonded within 1.22 times the sum of their covalent radii plus 0.1 Å, and hollows of different stacking aren't told apart. Wavenumbers are with the slab held still, so by the reduced mass the stretch of a bond to one of its atoms is too low, by up to about half where that atom is much the lighter. The layer is held still too, so the stretch of a heavy atom's bond to one of its light atoms can be several times too low. The layer's copies are spectators, and whatever the equation names is added to them. Every structure has that same count, which stay whole on the slab but are arranged anew, and its energy is taken against the layer alone, as its own search arranged it, which needn't be the lowest way. What is added can squeeze the spectators into the rest of a small cell, which can cost more than on a wide face at this coverage. Only a metal atom that is added, bare or in a complex, may bond to spectators, and not if one of its ligands is their like. Any other bond to one counts as another species, and so as another step. Whether such a layer would form, or last at a process's temperature, isn't tested here.", "the_layer_alone_in_rev-vdW-DF2": {"copies_by_their_bonds": {"O to 3 Mo": 11, "O to 4 Mo": 1}}, "known_errors": ["Against 9 binding energies of H, O and small molecules on Ru, Rh and Ir, derived from measurements, the mean absolute error was 0.33 eV (29% of the mean size) in rev-vdW-DF2, 0.49 (43%) in r²SCAN+rVV10, 0.33 (29%) in optB88-vdW and 0.29 (25%) in RPBE. In rev-vdW-DF2, all of them were too strong. RPBE's error is mostly that of NH₃ and two alkanes, which it binds too weakly or not at all. In rev-vdW-DF2, 7 differences between them of over 0.2 eV (0.61 on average) were 25% off, and 100% had the right sign. So rev-vdW-DF2 missed our pass mark (0.2 eV and 25%, with differences under 50% off and 85% right in sign). Trends between faces are barely tested. No measured case had a halogen, a precursor or a large ligand, or was on Mo or a compound.", "That check is of clean faces. Among spectators only two values were checked, water's binding among O on Ru and CO's barrier to burning among O on Rh (with 0.44 of a layer, against the measured 0.5), and the mean absolute error was 0.18 eV (20% of the mean size) in rev-vdW-DF2, 0.33 (37%) in r²SCAN+rVV10, 0.18 (21%) in optB88-vdW and 0.27 (30%) in RPBE. These are too few for a pass.", "A lower arrangement may exist. A fragment that is no step's reactant has seldom had such a start.", "Of 161 random states and tops on covered faces, a search twice as long from another seed found one lower by over 0.1 eV for 29 (18%), by 1.12 eV at most, and only a higher one for 25. It found one for 1 of the 2 that had none.", "In 14 random cases with no spin in the narrower cells, VASP's r²SCAN+rVV10 gave the saddles' heights over their two ends within 0.008 eV of this program's on average (1.0% of their mean size), and 0.04 eV at worst."], "search": "The learned potential PET-MAD relaxed 72 starts, and then 32 changes to the lowest. Some were set aside, as it broke up (1 start). Another learned potential relaxed the lowest again. DFT relaxed 5 of the proposed structures.", "reaction": "C6H6(g) → C6H6*", "its_energy_eV": {"covered": {"rev-vdW-DF2": -1.66, "r²SCAN+rVV10": -1.91, "optB88-vdW": -1.47, "RPBE": 0.34, "range": "2.25 eV, 167% of their mean size (0.44 eV without RPBE)", "signs": "differ, but only by RPBE's"}, "clean": {"rev-vdW-DF2": -2.52, "r²SCAN+rVV10": -2.8, "optB88-vdW": -2.33, "RPBE": -0.94}}, "rise_from_the_clean_face_eV": {"rev-vdW-DF2": 0.86, "r²SCAN+rVV10": 0.89, "optB88-vdW": 0.86, "RPBE": 1.28, "range": "0.42 eV, 43% of their mean size (0.03 eV without RPBE)", "signs": "agree"}, "in_rev-vdW-DF2": {"bonded": "C to 1 Mo (×6)", "bonded_on_the_clean_face": "C to 2 Mo (×2); C to 1 Mo (×3); C to 3 Mo", "bonds_to_the_slab_Å": {"C1–Mo(s)": [2.37], "C3–Mo(s)": [2.41], "C5–Mo(s)": [2.39], "C7–Mo(s)": [2.39], "C9–Mo(s)": [2.41], "C11–Mo(s)": [2.37]}, "own_bonds_Å": {"C1–C3": 1.46, "C3–C5": 1.44, "C5–C7": 1.45, "C7–C9": 1.44, "C1–C11": 1.4, "C9–C11": 1.46}, "bader_charge_e": -0.43, "bader_charges_e": {"C1": -0.15, "C3": -0.2, "C5": -0.16, "C7": -0.16, "C9": -0.19, "C11": -0.15}, "work_function_eV": {"the_layer_alone": 5.94, "with_it": 5.29}, "wavenumbers_cm-1": "122 122 160 242 258 309 402 447 537 571 614 792 804 830 867 872 887 897 948 965 1006 1105 1110 1131 1287 1327 1364 1374 1392 1462 3053 3054 3070 3073 3079 3081", "to_the_nearest_spectators_Å": ["H12–O(l) 2.42", "H6–O(l) 2.43", "H2–O(l) 2.43"], "structure_Å": "C1 0.00 0.00 2.12; H2 1.05 -0.07 2.42; C3 -0.60 1.32 2.03; H4 0.01 2.16 2.36; C5 -2.03 1.46 2.14; H6 -2.43 2.39 2.55; C7 -2.87 0.28 2.14; H8 -3.87 0.36 2.56; C9 -2.26 -1.01 2.04; H10 -2.85 -1.88 2.37; C11 -0.81 -1.14 2.12; H12 -0.39 -2.11 2.42; Mo(s) -0.56 -0.46 -0.14; Mo(s) -1.45 2.15 -0.07; Mo(s) -3.32 -0.50 -0.07; O(l) -1.22 -3.92 1.04; O(l) -3.85 3.75 1.13; O(l) 2.49 1.31 1.05"}, "run_times": ["a search for a fragment's layers with the learned potential PET-MAD (89 atoms): 1,288 s on 16 vCPUs (AMD EPYC).", "anneals by molecular dynamics, and relaxations with a learned potential, and not DFT (76 atoms): 125 s on one shared H100.", "relaxations with a learned potential, and not DFT, 2 runs (76 to 88 atoms): 2 s each on one shared H100.", "rev-vdW-DF2 relaxation of a slab in our DFT code, 10 runs (76 to 88 atoms): 40 to 499 s each on 16 vCPUs (AMD EPYC, Intel Xeon).", "rev-vdW-DF2 single point on a slab in our DFT code, with a search for lower electronic states, 3 runs (76 to 88 atoms): 17 to 318 s each on 16 vCPUs (AMD EPYC).", "a search for a fragment's poses with the learned potential PET-MAD (76 atoms): 337 s on 16 vCPUs (AMD EPYC).", "a search for a fragment's poses among spectators with the learned potential PET-MAD (88 atoms): 215 s on 16 vCPUs (AMD EPYC).", "r²SCAN+rVV10 single point on a slab in our DFT code, with a search for lower electronic states, 2 runs (76 to 88 atoms): 117 to 329 s each on 16 vCPUs (AMD EPYC, Intel Xeon).", "optB88-vdW single point on a slab in our DFT code, with a search for lower electronic states, 2 runs (76 to 88 atoms): 35 to 55 s each on 16 vCPUs (AMD EPYC).", "RPBE single point on a slab in our DFT code, with a search for lower electronic states, 2 runs (76 to 88 atoms): 31 to 44 s each on 16 vCPUs (AMD EPYC).", "rev-vdW-DF2 force constants of an adsorbate by finite differences in our DFT code, 2 runs (88 atoms): 1,175 to 1,686 s each on 16 vCPUs (Intel Xeon)."]}